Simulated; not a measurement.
{"formula": "HfCo2RuB", "space_group": "P4/mmm", "property": "magnetocrystalline anisotropy and orbital moments", "method": {"name": "r²SCAN with spin–orbit coupling, in the projected form, by second variation, summed by tetrahedra, without the spins' canting", "program": "dft", "known_error": "On 20 ferromagnetic metals in our tests, given their measured structures and orders, it had the measured easy direction for 16 and the anisotropy constant within a factor of two for 10, but another order can reverse its sign. r²SCAN has no unique form for spins that can tilt. On 60 random magnets with small cells, in the DFT code but with smearing, older PAW data and coarser k-meshes, the spin–orbit part in its multicollinear form, which we trust less, differed from the projected form's by a median of 21%, and had the other sign for 6."}, "notes": ["With so heavy an element, second variation can be a third off a self-consistent result.", "The anisotropy is for 0 K, and includes the dipolar energy. We haven't tested the orbital moments against measurements.", "The remaining notes are on the crystal's structure and ground state.", "r²SCAN puts the magnetic metals Cr, Fe and Co too low in energy beside many of their compounds, so one that has been made can seem unstable, most of all where that element is among its competing phases.", "r²SCAN can give a metal moments that are too large, or that the real one lacks, and can choose the wrong order."], "caution": "The crystal's structure or ground state is in some doubt; see the notes after the results.", "values": {"anisotropy_constant_MJ_per_m3": 0.075, "anisotropy_energy_meV_per_magnetic_atom": 0.014, "easy_axis": "c", "direction_is_clear_of_the_k_point_error": true, "orbital_moments_μB": {"spins along c": {"Co": 0.018, "B": -0.003}, "spins along a": {"Co": 0.037, "B": 0.001}}}, "structure": {"cell": {"a": 3.884, "c": 4.051}, "sites": [["Hf", "1a", 0, 0, 0], ["Co", "2e", 0, 0.5, 0.5], ["Ru", "1c", 0.5, 0.5, 0], ["B", "1d", 0.5, 0.5, 0.5]], "relaxed_in": "r²SCAN", "starting_structure": "a calculated one from the Alexandria database"}, "ground_state": {"method": "r²SCAN", "program": "dft", "energy_above_hull_meV_per_atom": 117, "magnetic_order": "antiferromagnetic", "kind_of_order_is_decided_in_this_method": false}, "notes_on_the_results": {"notes": ["In the calculated order, spins are parallel out to 3.88 Å, and opposed in all of the Co–Co pairs at 4.05 Å and in all at 4.89 Å. The real crystal's pattern can be another.", "Spin–orbit coupling is added to the collinear state by second variation. In r²SCAN the spin moments within atomic spheres are Co ±0.94 μB.", "The easy axis is c. Spins at right angles to it, along a, cost 0.0143 meV per magnetic atom more, so K = 0.075 MJ/m³, to within about 0.023 from the k-points and how they are summed.", "In meV per magnetic atom, the energy along a less that along c is made of +0.0305 from spin–orbit coupling in second variation with smearing, −0.0037 from removing the smearing and −0.0125 from the dipolar fields between the atoms (without a sample's shape). Half the change in each element's spin–orbit energy is Hf +0.0705, Co −0.0479, Ru −0.0064, B +0.0000. That splits what two elements cause together equally between them, and would add up to the first part if second order were exact. Here the shares add up to +0.0162, which is far from it, so they are at best a rough guide to which element causes the anisotropy.", "Orbital moments are means over a site's atoms, projected on orthogonalised (Löwdin) atomic orbitals, in second variation, and positive where parallel to the atom's spin.", "The dipolar part is summed over the spin density of the run without spin–orbit coupling. It leaves out each atom's field on itself, taking an atom to be all the points that lie nearest to it. With touching spheres as the atoms, it would be −0.0113 meV per magnetic atom, in place of −0.0125.", "In its projected form, r²SCAN sees the spin density only along the direction that is being tested, so a tilt of the spins away from that direction has no exchange field. Symmetry lets the spins cant when they lie along some of these directions. The projected form leaves out the energy of that canting, which can exceed the whole anisotropy, and reverse its sign.", "The finest k-mesh has 3,456 points. The directions' energies are summed on it by tetrahedra, which have no smearing but converge more slowly with the k-mesh. The density, the spin and orbital moments and the elements' shares have a Gaussian smearing of 0.1 eV. The PAW data and the cutoff, of 561 eV, are the defaults of the DFT code.", "The remaining notes are on the crystal's structure and ground state.", "The magnetic order is undecided, since the lowest states are too close to rank with confidence."]}, "run_times": {"this_property": ["r²SCAN single point (10 atoms, 432 k-points, spin-polarised): 39 s on 4 vCPUs (Intel Xeon).", "NumPy and SciPy, dipolar sum over the spin density: 7 s on 4 vCPUs (Intel Xeon).", "r²SCAN single point with force-theorem magnetic anisotropy, continued from the converged state (10 atoms, 432 k-points, 3,456-point k-mesh for the non-self-consistent bands, spin-polarised): 6.5 min on 4 vCPUs (Intel Xeon).", "Together these used 29 vCPU-minutes."]}}